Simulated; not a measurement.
{"formula": "Ca(OH)Cl", "space_group": "P6_3mc", "property": "point defect", "of": {"defect": "Cl vacancy"}, "method": {"name": "HSE06 supercell at one k-point, with the atoms held where r²SCAN left them after a search in PBEsol, and corrected for its size", "program": "VASP 6.6.1, with our DFT code for the band gap and the permittivities, and pydefect 0.10.1 for the correction", "known_error": "Seven anion vacancies' levels were 0.5 eV from measured ones on average."}, "notes": ["Charges from +1 to −1 were calculated, in a supercell of 56 atoms whose images lie 10.2 Å apart. There, at one mean-value k-point, away from Γ, VASP relaxed six defect structures with PBEsol, and then, with r²SCAN, the best at each charge that the defect held. A relaxation stops, often at its first step in the second functional, once it is predicted to gain under 4 meV more in the first or 8 meV in the second, and that gain is counted. One that runs out of steps may have up to 50 meV left. The size correction (after Kumagai and Oba) uses a static permittivity of 6.2 to 7.0 by axis.", "The remaining notes are on the crystal's structure and ground state.", "The gap in r²SCAN is typically 20 to 30% too narrow, by our tests."], "caution": "Some of these results are doubtful; see the notes after them.", "values": {"host_band_gap_eV": 6.89, "stable_charges": [1, 0, -1], "further_charges_may_be_stable": true, "transition_levels": [{"charges": "+1/0", "above_valence_band_eV": 5.3, "below_conduction_band_eV": 1.59}, {"charges": "0/-1", "above_valence_band_eV": 6.18, "below_conduction_band_eV": 0.71}]}, "structure": {"cell": {"a": 3.866, "c": 9.81}, "sites": [["Ca", "2b", "1/3", "2/3", 0], ["O", "2a", 0, 0, 0.0667], ["H", "2a", 0, 0, 0.1652], ["Cl", "2b", "1/3", "2/3", 0.3164]], "relaxed_in": "r²SCAN", "starting_structure": "a calculated one from the Materials Project"}, "ground_state": {"method": "r²SCAN", "program": "our DFT code", "energy_above_hull_meV_per_atom": 0, "magnetic_order": "none"}, "notes_on_the_results": {"notes": ["VASP then ran HSE06 on three of the defect's structures and on the perfect cell, with the atoms held. Those are the states that were stable in r²SCAN or might become so, and the hybrid hasn't tested any other charge. The valence-band top is the perfect cell's highest level, moved by r²SCAN's step from its k-point to the true top, and the gap of 6.9 eV is HSE06's by our DFT code.", "As the Fermi level rises through the gap, the defect's charge goes from +1 to 0, then −1. (+1/0) lies 5.30 eV above the valence-band top and 1.59 eV below the conduction-band bottom. (0/−1) lies 6.18 eV above the valence-band top and 0.71 eV below the conduction-band bottom.", "Counting from the valence-band top, the study from r²SCAN's energies, in the same gap, has (+1/0) at 5.16 eV; (0/−1) at 6.17 eV.", "At a charge of +1, its 3 nearest H (at first 2.68 Å away) move about 0.05 Å outwards, and its 4 nearest Ca (at first 2.87 to 3.10 Å away) move about 0.2 Å outwards. At a charge of 0, with one unpaired electron and 46% of the atoms' spin on three Ca, its 3 nearest H (at first 2.68 Å away) move about 0.05 Å inwards, and its 4 nearest Ca (at first 2.87 to 3.10 Å away) move by under 0.05 Å on average. At a charge of −1, its 3 nearest H (at first 2.68 Å away) move about 0.15 Å inwards, and its 4 nearest Ca (at first 2.87 to 3.10 Å away) move about 0.2 Å inwards.", "The study in r²SCAN has these doubts, which the hybrid hasn't tested. With the Fermi level at the conduction-band bottom, O on Cl's site and a distant vacancy of O together cost 1.9 eV less, so there this vacancy may turn into such a pair.", "HSE06 often makes so wide a gap too narrow, by a few tenths of an eV or, in the widest, by over 2 eV, so levels may lie further from one edge or both than is given, and one just inside the true gap may be missed."]}, "run_times": {"this_property": ["Our DFT code, r²SCAN single point (8 atoms, 108 k-points): 7 s on 4 vCPUs (Intel Xeon).", "Our DFT code, HSE06 single point with band energies (8 atoms, 50 k-points, bands at 1 k-point): 7 s on 16 vCPUs (AMD EPYC).", "Our DFT code, r²SCAN single point with band energies (8 atoms, 192 k-points, bands at 4 k-points): 8 s on 4 vCPUs (Intel Xeon).", "Our DFT code, r²SCAN DFPT Γ-point phonons, permittivity and Born charges with their ground state (8 atoms, 108 k-points, further k-points of its own for the field's response): 23 s on 4 vCPUs (AMD EPYC).", "pydefect, finite-size charge corrections, 7 runs: 2 to 3 s each on 4 vCPUs, summing to 15 s.", "Its runs, timed or not, include those on the perfect crystal, and the semilocal search for the defect's structures."]}}